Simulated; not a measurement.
{"formula": "SrAl2S4", "space_group": "Fddd", "property": "point defect", "of": {"defect": "S on Al's site", "site": ["Al", "32h", 0.1219, 0.2627, 0.7504]}, "method": {"name": "HSE06 supercell at one k-point, with the atoms held where r²SCAN left them after a search in PBEsol, and corrected for its size", "program": "VASP 6.6.1, with our DFT code for the band gap and the permittivities, and pydefect 0.10.1 for the correction", "known_error": "This sort of defect wasn't checked systematically, but donors' levels deeper than 0.1 eV were 0.3 eV from measured ones on average, and anion vacancies' 0.5 eV."}, "notes": ["Only the nearest neighbours are listed, so longer bonds may be left out.", "The remaining notes are on the crystal's structure and ground state.", "The gap in r²SCAN is typically 20 to 30% too narrow, by our tests."], "caution": "Some of these results are doubtful; see the notes after them.", "structure": {"origin_choice": 2, "cell": {"a": 12.174, "b": 20.55, "c": 21.04}, "sites": [["Sr", "8a", 0.125, 0.125, 0.125], ["Sr", "8b", 0.125, 0.125, 0.625], ["Sr", "16g", 0.125, 0.125, 0.3736], ["Al", "32h", 0.084, 0.303, 0.2499], ["Al", "32h", 0.1219, 0.2627, 0.7504], ["S", "32h", 0.0007, 0, 0.9189], ["S", "32h", 0.0009, 0.2503, 0.6693], ["S", "32h", 0.0097, 0.3459, 0.4992], ["S", "32h", 0.014, 0.0747, 0.7507]], "relaxed_in": "r²SCAN", "starting_structure": "a calculated one from the Materials Project"}, "values": {"host_band_gap_eV": 4.81, "stable_charges": null, "transition_levels": [{"charges": "+3/+1", "above_valence_band_eV": null, "below_conduction_band_eV": null}, {"charges": "+1/0", "above_valence_band_eV": null, "below_conduction_band_eV": null}, {"charges": "0/-1", "above_valence_band_eV": null, "below_conduction_band_eV": null}, {"charges": "-1/-3", "above_valence_band_eV": null, "below_conduction_band_eV": null}]}, "ground_state": {"method": "r²SCAN", "program": "our DFT code", "energy_above_hull_meV_per_atom": 0, "magnetic_order": "none"}, "notes_on_the_results": {"notes": ["Charges from +3 to −3 were calculated, in a supercell of 56 atoms whose images lie 11.9 Å apart. There, at one mean-value k-point, away from Γ, VASP relaxed 31 defect structures with PBEsol, and then, with r²SCAN, the best at each charge that the defect held. A relaxation stops, often at its first step in the second functional, once it is predicted to gain under 4 meV more in the first or 8 meV in the second, and that gain is counted. One that runs out of steps may have up to 50 meV left. The size correction (after Kumagai and Oba) uses a static permittivity of 7.4 to 8.2 by axis. Of two sites it is on the one that is lowest at a charge of +3, by 0.07 eV in PBEsol. Its other charges were started only there, and on another site its levels may differ.", "VASP then ran HSE06 on seven of the defect's structures and on the perfect cell, with the atoms held. Those are the states that were stable in r²SCAN or might become so, and the hybrid hasn't tested any other charge. The valence-band top is the perfect cell's highest level, moved by r²SCAN's step from its k-point to the true top, and the gap of 4.8 eV is HSE06's by our DFT code.", "The study in r²SCAN has these doubts. At a charge of +3, but for the move of the valence-band top to HSE06's, holes are bound hardly more deeply than in the perfect crystal, if at all, and may lie on the host. So that charge isn't counted. Whether a charge more positive than +2 is stable isn't known, since that turns on an energy that this method can't give. Whether a charge more negative than +2 is stable isn't known, since that turns on an energy that this method can't give. The hybrid ran only on its structures, so a level beside a charge of +3 isn't settled here either.", "As the Fermi level rises through the gap, the defect's charge seems to go from +3 to +1, then 0, then −1, then −3. (+3/+1) isn't settled: at a charge of +2, its electron might trap itself in so polar a crystal, and no distortion that would trap it was calculated. Whatever that state's energy, the charges +3 and +1 cross 0.12 eV above the valence-band top and 4.69 eV below the conduction-band bottom. The charge of +1 may not be stable at all, since the state at a charge of +2 may lie lower. (+1/0) isn't settled, and came out 1.58 eV above the valence-band top and 3.23 eV below the conduction-band bottom. (0/−1) isn't settled, and came out 1.87 eV above the valence-band top and 2.95 eV below the conduction-band bottom. (−1/−3) isn't settled, and came out 3.19 eV above the valence-band top and 1.62 eV below the conduction-band bottom. It takes more than one electron at once (negative U), and there the charge −2 lies 0.29 eV higher.", "Counting from the valence-band top, the study from r²SCAN's energies, in the same gap, has (+3/+1) unsettled at 0.07 eV; (+1/0) unsettled at 1.34 eV; (0/−1) at 2.28 eV; (−1/−3) at 3.19 eV. That study's energy at a charge of 0 isn't plain r²SCAN's, whose self-interaction tends to spread a carrier. The trapped hole's energy is taken from its orbital, as calculated in the same structure without that carrier. Not all of that study's levels are settled.", "At a charge of +3, it has 4 S at 2.03 to 2.11 Å, where Al had 4 S at 2.24 to 2.27 Å. At a charge of +1, it has 3 S at 2.12 to 2.28 Å, where Al had 4 S at 2.24 to 2.27 Å (of which 1 S is now 2.66 Å away). At a charge of 0, with one unpaired electron and 88% of the atoms' spin on three S, it has 2 S at 2.09 Å, where Al had 4 S at 2.24 to 2.27 Å (of which 2 S are now 2.77 to 2.93 Å away), and lies 0.4 Å off the site. At a charge of −1, it has 2 S at 2.13 Å, where Al had 4 S at 2.24 to 2.27 Å (of which 2 S are now 2.75 to 3.51 Å away), and lies 0.7 Å off the site, and 2 S atoms have moved 0.7 to 0.8 Å away from the defect's site. At a charge of −3, it has 1 S at 2.08 Å and 1 Al at 2.27 Å, where Al had 4 S at 2.24 to 2.27 Å (of which 3 S are now 3.47 to 4.27 Å away), and lies 1.9 Å off the site, and one S atom has moved 1.1 Å off its site.", "With self-interaction taken out, the study in r²SCAN traps a hole 2.28 eV from the valence-band top, at a charge of 0. Methods can differ by half an eV or more on such a carrier, even on one structure.", "HSE06 often makes so wide a gap too narrow, by a few tenths of an eV or, in the widest, by over 2 eV, so levels may lie further from one edge or both than is given, and one just inside the true gap may be missed."]}, "run_times": {"this_property": ["Our DFT code, r²SCAN single point (56 atoms, 2×2×2 k-mesh): 31 s on 4 vCPUs (AMD EPYC).", "Our DFT code, HSE06 single point with band energies (56 atoms, 4 k-points, bands at 1 k-point): 3.6 min on 32 vCPUs (AMD EPYC).", "Our DFT code, r²SCAN single point with band energies (56 atoms, 3×3×3 k-mesh, bands at 4 k-points): 23 s on 16 vCPUs (AMD EPYC).", "Our DFT code, r²SCAN DFPT Γ-point phonons, permittivity and Born charges with their ground state (56 atoms, 2×2×2 k-mesh, further k-points of its own for the field's response): 3.5 min on 16 vCPUs (AMD EPYC).", "pydefect, finite-size charge corrections, 48 runs: 2 to 3 s each on 4 vCPUs, summing to 1.7 min.", "Its runs, timed or not, include those on the perfect crystal, and the semilocal search for the defect's structures."]}}